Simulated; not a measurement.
{"formula": "SrCaZr8(PO4)12", "space_group": "P-1", "property": "relaxed structure and formation energy", "method": {"name": "r²SCAN", "program": "dft", "known_error": "On oxides and halides in our tests, it missed measured formation enthalpies by 0.07 eV per atom and volumes by 1% on average. Its competing phases and elements may have used any of our builds. Put on one zero, their energies agreed within 0.13 meV per atom in nine of ten, but about one magnetic run in fifty ended in another state."}, "notes": ["A learned potential took the relaxation's first steps, and DFT finished it. No distortion of lower symmetry was looked for, except any that an order of spins or orbitals brings, so the crystal may be unstable against one.", "The hull is built from a list of measured and predicted phases of these elements, in the same method. Most of those were relaxed by a learned potential and then loosely by DFT, which in a few left the potential's cell as it was.", "In our tests the cohesive energies of 22 transition metals missed by 0.4 eV per atom on average, and a compound carries its elements' errors in proportion.", "A label such as Zr1 counts that element's sites, in the structure's order.", "Our list of phases has no other structure of this formula, so none was compared.", "The relaxed crystal is itself among the listed phases, one from the Materials Project.", "The gap in r²SCAN is typically 20 to 30% too narrow, by our tests."], "caution": "Some of these results are doubtful; see the notes after them.", "structure": {"cell": {"a": 8.791, "b": 9.22, "c": 15.225, "alpha": 105.99, "beta": 89.99, "gamma": 118.46}, "sites": [["Sr", "1a", 0, 0, 0], ["Ca", "1f", 0.5, 0, 0.5], ["Zr", "2i", 0.0367, 0.0743, 0.6796], ["Zr", "2i", 0.2243, 0.4496, 0.077], ["Zr", "2i", 0.2773, 0.5552, 0.4277], ["Zr", "2i", 0.4618, 0.9246, 0.8215], ["P", "2i", 0.1654, 0.7581, 0.6223], ["P", "2i", 0.2286, 0.7587, 0.9858], ["P", "2i", 0.2466, 0.7607, 0.2742], ["P", "2i", 0.2605, 0.2444, 0.2298], ["P", "2i", 0.272, 0.2426, 0.515], ["P", "2i", 0.3338, 0.242, 0.8794], ["O", "2i", 0.0119, 0.4115, 0.4041], ["O", "2i", 0.0493, 0.7377, 0.9562], ["O", "2i", 0.0874, 0.7856, 0.2733], ["O", "2i", 0.0964, 0.0872, 0.2395], ["O", "2i", 0.141, 0.9122, 0.6256], ["O", "2i", 0.1681, 0.2171, 0.5949], ["O", "2i", 0.1769, 0.09, 0.4267], ["O", "2i", 0.2021, 0.5898, 0.1996], ["O", "2i", 0.1987, 0.5938, 1.0059], ["O", "2i", 0.2223, 0.2648, 0.1362], ["O", "2i", 0.2235, 0.2634, 0.9557], ["O", "2i", 0.241, 0.215, 0.787], ["O", "2i", 0.2548, 0.7812, 0.7148], ["O", "2i", 0.2819, 0.7475, 0.5471], ["O", "2i", 0.2914, 0.7511, 0.3701], ["O", "2i", 0.3056, 0.4132, 0.5002], ["O", "2i", 0.3012, 0.4101, 0.3081], ["O", "2i", 0.3184, 0.9165, 0.0727], ["O", "2i", 0.336, 0.7824, 0.9071], ["O", "2i", 0.3545, 0.086, 0.8782], ["O", "2i", 0.4081, 0.9126, 0.2581], ["O", "2i", 0.4196, 0.2191, 0.2304], ["O", "2i", 0.4488, 0.253, 0.539], ["O", "2i", 0.4877, 0.592, 0.0984]], "relaxed_in": "r²SCAN", "before_relaxation": {"source": "a calculated one from the Materials Project", "space_group": "P-1", "cell": {"a": 8.892, "b": 9.336, "c": 15.402, "alpha": 105.96, "beta": 90, "gamma": 118.44}, "sites": [["Sr", "1a", 0, 0, 0], ["Ca", "1f", 0.5, 0, 0.5], ["Zr", "2i", 0.0356, 0.0712, 0.6785], ["Zr", "2i", 0.224, 0.4483, 0.0749], ["Zr", "2i", 0.2764, 0.5532, 0.4257], ["Zr", "2i", 0.4644, 0.9289, 0.8214], ["P", "2i", 0.1661, 0.756, 0.6223], ["P", "2i", 0.2287, 0.755, 0.9836], ["P", "2i", 0.2396, 0.7562, 0.272], ["P", "2i", 0.2615, 0.2452, 0.2288], ["P", "2i", 0.2717, 0.244, 0.5162], ["P", "2i", 0.3347, 0.245, 0.8775], ["O", "2i", 0.0109, 0.4112, 0.4001], ["O", "2i", 0.0496, 0.7381, 0.9593], ["O", "2i", 0.0811, 0.7817, 0.274], ["O", "2i", 0.1009, 0.0905, 0.2421], ["O", "2i", 0.1415, 0.9098, 0.6265], ["O", "2i", 0.17, 0.2185, 0.5964], ["O", "2i", 0.1761, 0.0902, 0.4291], ["O", "2i", 0.1943, 0.5892, 0.1948], ["O", "2i", 0.2011, 0.5888, 1], ["O", "2i", 0.2168, 0.262, 0.1355], ["O", "2i", 0.2256, 0.2619, 0.9549], ["O", "2i", 0.2389, 0.2183, 0.7865], ["O", "2i", 0.2611, 0.7815, 0.7133], ["O", "2i", 0.2778, 0.7437, 0.5451], ["O", "2i", 0.2872, 0.7437, 0.3665], ["O", "2i", 0.3002, 0.4113, 0.5002], ["O", "2i", 0.3063, 0.4116, 0.3064], ["O", "2i", 0.3232, 0.9097, 0.0706], ["O", "2i", 0.3306, 0.7817, 0.9035], ["O", "2i", 0.3579, 0.0904, 0.8738], ["O", "2i", 0.3994, 0.91, 0.2575], ["O", "2i", 0.4192, 0.2185, 0.2263], ["O", "2i", 0.4495, 0.2564, 0.5396], ["O", "2i", 0.4883, 0.5888, 0.1006]]}}, "values": {"formation_energy_eV_per_atom": -3.024, "energy_above_hull_meV_per_atom": 1, "cohesive_energy_eV_per_atom": 6.26, "band_gap_eV": 5.09, "density_g_per_cm3": 3.22, "volume_Å3_per_atom": 14.72, "magnetic_order": "none", "dimensions_of_bonding": 3, "is_polar": false, "nearest_neighbours_Å": {"P–O": 1.52, "Zr–O": 2.01, "Ca–O": 2.46, "Sr–O": 2.56}, "neighbours": {"Sr": "6 O (2 at 2.56, 2 at 2.57 and 2 at 2.60 Å) [6 more O at 3.49 to 3.52 Å]", "Ca": "6 O (2 at 2.46, 2 at 2.50 and 2 at 2.51 Å)", "Zr1, Zr2, Zr3 and Zr4": "6 O at 2.01 to 2.17 Å [ZrO₆ octahedron, angles 77 to 96°]", "P1, P2, P3, P4, P5 and P6": "4 O at 1.52 to 1.55 Å", "O1, O3, O4, O5, O6, O7, O8, O9, O12, O13, O16, O17, O18, O19, O20, O21, O22 and O24": "1 P at 1.52 to 1.54 Å and 1 Zr at 2.01 to 2.12 Å (P–O–Zr 147 to 157°)", "O2, O10 and O11": "1 P at 1.54 Å, 1 Zr at 2.13 to 2.14 Å (P–O–Zr 142°) and 1 Sr at 2.56 to 2.60 Å", "O14, O15 and O23": "1 P at 1.55 Å, 1 Zr at 2.15 to 2.17 Å (P–O–Zr 137 to 138°) and 1 Ca at 2.46 to 2.51 Å"}, "shortest_distances_of_other_pairs_Å": {"Ca–Zr": 3.42, "Sr–Zr": 3.46}, "lowest_mixture_of_other_formulas": [{"formula": "CaZr4(PO4)6", "space_group": "R-3", "share_of_atoms": 0.5, "formation_energy_eV_per_atom": -3.02, "structure_is_from": "the Materials Project"}, {"formula": "SrZr4(PO4)6", "space_group": "R-3", "share_of_atoms": 0.5, "formation_energy_eV_per_atom": -3.03, "structure_is_from": "the Materials Project"}], "energy_above_that_mixture_meV_per_atom": 1}, "notes_on_the_results": {"notes": ["Through its 6 O, Sr shares faces with 2 Zr, and corners with 6 P. Through its 6 O, Ca shares faces with 2 Zr, and corners with 6 P. Through their 6 O, Zr1 and Zr4 each share corners with 6 P. Through its 6 O, Zr2 shares a face with 1 Sr, and corners with 6 P. Through its 6 O, Zr3 shares a face with 1 Ca, and corners with 6 P. Through their 4 O, P1, P3 and P5 each share corners with 1 Ca and 4 Zr. Through their 4 O, P2, P4 and P6 each share corners with 1 Sr and 4 Zr.", "The formation energy is relative to fcc Sr (ferromagnetic in r²SCAN, unlike the real metal; the moments lower that metal by about 8 meV per Sr atom), fcc Ca, ω-Zr (lower in r²SCAN than its usual form), black P (measured enthalpies usually start from red P or else from white P, which lies higher) and O₂ molecules.", "No moments survive from a start with parallel spins.", "Whether the band gap is direct is left open, since the calculated cell is nearly 2 copies of a smaller one, whose bands it folds together."]}, "run_times": {"relaxation_and_ground_state": ["The learned potential PET-MAD, first guess at the structure, which DFT may not use (70 atoms): 37 s on 4 vCPUs (AMD EPYC).", "r²SCAN single point, 2 runs (70 atoms): 33 s (12 k-points, spin-polarised) and 46 s (48 k-points) on 16 vCPUs.", "r²SCAN relaxation (70 atoms, 12 k-points, 5 steps): 53 s on 16 vCPUs (Intel Xeon).", "r²SCAN single point with band energies, 2 runs (70 atoms, 12 k-points): 38 s (bands at 46 k-points) and 82 s (bands at 55 k-points) on 16 vCPUs.", "Together these used 70 vCPU-minutes."]}}